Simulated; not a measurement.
{"title": "A matched pair for the selective deposition of Mo: MoCl₅, with EtOH as the inhibitor, on Mo(110) and on ZrO₂", "precursor": "MoCl₅ [molybdenum pentachloride]", "inhibitor": "EtOH [ethanol]", "co-reactant": "H₂ [hydrogen]", "series": ["Selective deposition: MoCl₅ [molybdenum pentachloride], after each inhibitor, on two surfaces. The first is bare Mo(110), and the second is hydroxylated monoclinic ZrO₂(-111), with 4.5 bridging OH per nm²", "Selective deposition: MoCl₅ [molybdenum pentachloride], after EtOH [ethanol], on two surfaces. The first is bare Mo(110), and the second is each member in turn"], "method": "Plane-wave PAW DFT, on periodic slabs. Learned potentials quenched any glass and proposed the poses and paths, and r²SCAN+rVV10 refined the lowest, so it gives the structures, bond lengths and charges. The other functionals' energies are single points on those structures, with hybrids only where the slab has a gap. A lower pose or path may exist, and only a few sorts of first reaction were searched. On a layer those were up to three sorts at what is left of the surface, and one attack on the inhibitor.", "known_errors": "Such calculations failed our test of whether they predict a measured selectivity. A kinetic rule, which we fixed beforehand, turned their energies into a call of growth on one surface, on the other, or with no selectivity. It was right for 22 of 50 published cases (44%), where always saying “no selectivity” is right for 25. Of the 25 selective cases it got 6 and had 3 backwards, and it called 9 of the other 25 selective. Where all the functionals agreed it was right for 19 of 38. On 24 further cases it got 11, as does that same guess. This tests the slabs, the energies and that rule together, and says nothing of any one energy's accuracy. The simpler comparisons of rates that are given here weren't tested themselves, and neither they nor the methods' agreement should be read as a forecast of whether or where a film grows. Each surface is one small, ideal patch, which is taken to stay as it is. A rate is that of the most reactive site that was found, however scarce, so a face with few such sites can seem as reactive as one with many. Steps, grain boundaries, dirt, later reactions, the precursor's decomposition in the gas and the growth of nuclei are left out, so a ratio of first steps' rates isn't a film's selectivity. This method's transition states missed our check against measurements: r²SCAN+rVV10 put 18 of 19, mostly of small molecules on silicon and metals, lower against the gas than experiments do, and was off by 0.38 eV on average (76% of their mean size, or 3.7 decades in a rate at 250 °C), and rev-vdW-DF2 by 0.30 eV (59%). A second check judged r²SCAN+rVV10's mean errors by pass marks that we fixed beforehand. Its measurements are mostly of small molecules, and its desorptions mostly of weakly bound ones, near 200 K. The 55 free-energy barriers to desorption from metals were 22% off, mostly too high, which passes, but is no better than guessing one value for all (rev-vdW-DF2 was 30% off, mostly too low, and misses). Without Au and Ag r²SCAN+rVV10's error is 32%, which would miss. The 31 on bare oxides and graphite were 18% off, which passes (rev-vdW-DF2 was 29% off, and misses). The 20 prefactors of desorption were 1.5 decades off, mostly too high, which only just passes, but is no better than guessing one value for all. The 16 free-energy barriers to a first reaction on metals were 26% off, mostly too low, which misses (rev-vdW-DF2 was 26% off, mostly too low, and misses). The 14 free-energy barriers to a layer's decomposition on metals were 51% off, mostly too high, which misses, and is no better than guessing one value for all (rev-vdW-DF2 was 50% off, and misses). The worst was four times too high, in a perfect layer that left its fragments no free site, and 3 more layers gave no value. The 10 chances that a precursor reacts at a collision were 4.2 decades off, too high in 8, which misses, and is no better than guessing one value for all (rev-vdW-DF2 was 4.0 decades off, too high in 8, and misses). About half of those references are our estimates from the dose that saturates a face, whereas the calculation is for its best site. The 12 chances that H₂ or CH₄ reacts at a collision with a metal were 1.6 decades off, too high in 12, which passes (rev-vdW-DF2 was 1.0 decades off, too high in 10, and passes). The 43 full layers' densities were 27% off, which misses. On metals the outcome was right for 42 of 43 molecules that react on heating, and 18 of 27 that leave whole, which misses. Another 5 of its slowest cases hadn't ended. No rate was checked for a precursor of Mo, Ru or Hf, on a native oxide, or for any precursor on a layer.", "definitions": "Energies are electronic ones, in eV, with no zero-point term. A binding energy, a top and a reaction energy count from the surface and the molecule apart, and are negative where they lie lower. A reaction's top is its highest saddle, or what stands in for one, and its products may lie higher still. Its barrier is that top above the whole molecule's bound state, as it's given. No barrier was searched between that state and the gas or a path's start, so the desorption barrier is taken as the binding's size. A reaction's values are those of the site where its path was followed, and its product may lie lower at another. A table of the fastest reaction's rates takes each method's own fastest at each temperature. But on a layer each reaction's way in from the gas was followed too, and gives the top where it's the harder step. A layer's loss counts from the intact layer, with any co-reactant apart. It's that of one of the better-held molecules, so a weaker one may go sooner, and the last ones later. A method that has no value for it is given r²SCAN+rVV10's in the fates. Those and the uptakes are a freshly dosed layer's, before any co-reactant. A star marks what is bound to the surface, and ·H a molecule or ligand that has taken up a hydrogen.", "rates": {"about": "Rates are by transition-state theory, from each named method's energies on r²SCAN+rVV10's structures, with a value for each temperature. The spread is the range of the methods' logarithms. rev-vdW-DF2 and optB88-vdW are close kin, so their agreement shows little. Gases are ideal, with their translation, rigid rotation, symmetry number and spin. Calculated vibrations are r²SCAN+rVV10's harmonic ones, of the whole molecule and of the surface's light atoms that it engages. A small imaginary one counts as real, and any under 50 cm⁻¹ is raised to that. Vibrations from the clean face are r²SCAN+rVV10's harmonic ones for the same sort of state without the inhibitor, so they leave out any entropy that crowding takes. Estimated vibrations come from a rule of ours, which turns a gas's rigid motions into soft vibrations and is fitted to calculated ones, so their prefactors are only typical ones. On 919 calculated states, most of them outside that fit, it misses the free energy's thermal part by 12% on average (about 13-fold in a rate at 280 °C), and by far more with bulky ligands, so it's shifted to match a like calculated state where there is one. Every site is taken to cover 0.2 nm², to match the calculated one, to ignore its neighbours and to trap each molecule that strikes it while it's empty. Desorption follows from that by detailed balance. “At once” marks a constant over kT/h, about 10¹³ s⁻¹, where this theory fails and no spread is given. A reaction's rate is how fast an unreacted site is converted for good, if that were its only reaction. A product can fall back until its by-product leaves, or until a further step uses it up, which is assumed to take a second. Only the time that a site spends unreacted is counted, so a rate can exceed that step's. A reaction with no barrier, whose product lies below the bound molecule, is taken straight from the gas, with no wait as that molecule, so its rate is an upper limit. A layer's group that leaves as a molecule counts as lost only once it's in the gas. An H atom that splits off an arriving molecule on a metal is assumed not to return. The rate includes the wait for a molecule, so it can't exceed the collisions, and methods that all reach that limit may still differ on the barrier. Tunnelling, other conformers and a weakly bound molecule's free gliding are left out, so the spread isn't the whole error. These are single steps on an ideal face, and not rates of growth.", "celsius": [250, 400, 550], "pressures_Pa": {"precursor": 10, "inhibitor": 100, "co-reactant": 100}}, "surfaces": {"Mo(110)": {"is": "bare Mo(110)", "work_function_eV": {"r²SCAN+rVV10": 4.74}}, "ZrO₂": {"is": "hydroxylated monoclinic ZrO₂(-111), with 4.5 bridging OH per nm²", "note": "Every OH bridges two Zr, whereas half of those on the like face of HfO₂ are terminal, so the two differ in their sites as well as their cation.", "slab's_band_edges_from_the_vacuum_eV": {"r²SCAN+rVV10": {"highest_filled": -6.52, "lowest_empty": -2.09}, "HSE06-D3(BJ)": {"highest_filled": -7.22, "lowest_empty": -1.67}}}}, "precursor_on_the_clean_surfaces": {"Mo(110)": {"cell": "1.12 nm², 64 atoms before the gas, 3×3 k-points and 510 eV", "doubts": ["Some of these results are doubtful; see the notes after them."], "whole_molecule": {"held_by": "4 bonds between its Mo and the face's Mo and 8 bonds between its Cl and the face's Mo", "shortest_distances_Å": {"its Mo to the face's Mo": 2.58, "its Cl to the face's Mo": 2.41}, "its_most_stretched_bond": "Mo–Cl, by 16%", "bader_charge_of_the_bound_molecule_e": -1.8, "binding_energy_eV": {"r²SCAN+rVV10": -6.78, "rev-vdW-DF2": -6.31, "optB88-vdW": -6.23, "spread": "0.55 eV (8%)"}, "vibrations": "calculated", "desorption": {"log10_prefactor_per_second_at_400_C": 17.4, "log10_rate_constant_per_second": {"r²SCAN+rVV10": [-46.6, -32.3, -23.3], "rev-vdW-DF2": [-42.0, -28.8, -20.4], "optB88-vdW": [-41.3, -28.2, -19.9], "spread": [5.3, 4.1, 3.4]}}}, "fastest_reaction_by_r²SCAN+rVV10_at_400_C": {"equation": "MoCl₅ → MoCl₄* + Cl*", "doubts": ["Some of these results are doubtful; see the notes after them."], "sort": "scission of its Mo–Cl bond", "bader_charge_of_the_gas's_atoms_at_its_end_e": -2.19, "reaction_energy_eV": {"r²SCAN+rVV10": -7.56, "rev-vdW-DF2": -6.98, "optB88-vdW": -6.85, "spread": "0.71 eV (9%)"}, "vibrations": "calculated", "notes_on_the_results": {"doubts": ["No barrier was found on the path to its product, so its rate is an upper limit."]}}, "notes_on_the_results": {"doubts": ["The search for poses also met a reacted state (MoCl₅ → MoCl₃* + Cl* + Cl*) at about -7.7 eV in r²SCAN+rVV10, below the bound molecule and every product on the surface that is given. No path to it is given, so the molecule may be held more firmly than these values and rates suggest."]}}, "ZrO₂": {"cell": "1.33 nm², 126 atoms before the gas, 1×1 k-points and 540 eV", "doubts": ["Some of these results are doubtful; see the notes after them."], "whole_molecule": {"held_by": "1 bond between its Mo and the face's O, 3 bonds between its Cl and the face's Zr and 3 hydrogen bonds between its Cl and the face's H", "shortest_distances_Å": {"its Mo to the face's O": 1.73, "its Cl to the face's Zr": 2.79, "its Cl to the face's H": 2.28}, "its_most_stretched_bond": "Mo–Cl, by 15%", "bader_charge_of_the_bound_molecule_e": -0.65, "binding_energy_eV": {"r²SCAN+rVV10": -3.32, "rev-vdW-DF2": -2.8, "optB88-vdW": -3.0, "HSE06-D3(BJ)": -3.8, "ωB97M-V": -3.63, "spread": "1.00 eV (30%)"}, "vibrations": "calculated", "desorption": {"log10_prefactor_per_second_at_400_C": 17.6, "log10_rate_constant_per_second": {"r²SCAN+rVV10": [-13.1, -6.2, -1.9], "rev-vdW-DF2": [-8.0, -2.3, 1.3], "optB88-vdW": [-10.0, -3.8, 0.1], "HSE06-D3(BJ)": [-17.7, -9.8, -4.8], "ωB97M-V": [-16.1, -8.5, -3.8], "spread": [9.7, 7.5, 6.1]}}}, "fastest_reaction_by_r²SCAN+rVV10_at_400_C": {"equation": "MoCl₅ → MoCl₄* + Cl*, with one of the face's O pulled off it and onto the Mo in the product's settled form", "doubts": ["Some of these results are doubtful; see the notes after them."], "sort": "scission of its Mo–Cl bond", "lengths_at_its_top_Å": {"Mo–Cl, parting": 3.56, "Mo–O, forming": 1.71, "Cl–Zr, forming": 2.54}, "bader_charge_of_the_gas's_atoms_at_its_end_e": -0.82, "reaction_energy_eV": {"r²SCAN+rVV10": -3.86, "rev-vdW-DF2": -3.26, "optB88-vdW": -3.47, "HSE06-D3(BJ)": -4.39, "ωB97M-V": -4.4, "spread": "1.14 eV (30%)"}, "vibrations": "calculated and estimated", "log10_prefactor_per_second_at_400_C": 13.2, "notes_on_the_results": {"doubts": ["Its top has no imaginary vibration among the atoms that were moved, so it's very flat, or needs more of the face to move.", "Its saddle is very loose, or another motion's.", "Its reaction energy is that of a lower form of the product, to which no way was calculated."]}}, "other_reactions": [{"equation": "O–H* + MoCl₅ → O–MoCl₄* + HCl", "r²SCAN+rVV10": {"reaction_energy_with_the_by_product_in_the_gas_eV": -2.68}, "notes_on_the_results": {"doubts": ["A path with a saddle 1.12 eV lower was passed over, for its poorer product or its other stages."]}}], "notes_on_the_results": {"doubts": ["The face has rearranged under the bound molecule, in that 1 of its Zr–O and 1 of its O–H bonds parted. The binding includes that, and no barrier to it was searched for.", "D3's coefficients for Mo switch near these structures, by a step of about 0.11 eV for each such atom, so HSE06-D3(BJ)'s values are less sure."]}}}, "inhibitor_on_the_clean_surfaces": {"Mo(110)": {"cell": "1.12 nm², 64 atoms before the gas, 3×3 k-points and 540 eV", "whole_molecule": {"held_by": "2 bonds between its O and the face's Mo", "shortest_distances_Å": {"its O to the face's Mo": 2.36}, "its_most_stretched_bond": "C–O, by 3%", "bader_charge_of_the_bound_molecule_e": -0.04, "binding_energy_eV": {"r²SCAN+rVV10": -1.08, "rev-vdW-DF2": -0.92, "optB88-vdW": -0.96, "spread": "0.16 eV (15%)"}, "vibrations": "calculated", "desorption": {"log10_prefactor_per_second_at_400_C": 16.4, "log10_rate_constant_per_second": {"r²SCAN+rVV10": [7.1, 9.2, 10.5], "rev-vdW-DF2": [8.7, 10.4, 11.5], "optB88-vdW": [8.4, 10.2, 11.3], "spread": [1.6, 1.2, 1.0]}}}, "fastest_reaction_by_r²SCAN+rVV10_at_400_C": {"equation": "EtOH → OEt* + H*, by O–H scission", "sort": "scission of its O–H bond", "lengths_at_its_top_Å": {"O–H, parting": 1.18}, "bader_charge_of_the_gas's_atoms_at_its_end_e": -1.13, "reaction_energy_eV": {"r²SCAN+rVV10": -2.75, "rev-vdW-DF2": -2.48, "optB88-vdW": -2.53, "spread": "0.27 eV (10%)"}, "vibrations": "calculated", "log10_prefactor_per_second_at_400_C": 13.1}, "other_reactions": [{"equation": "EtOH → C₂H₅O* + H*, by C–H scission", "r²SCAN+rVV10": {"reaction_energy_eV": -1.66}}]}, "ZrO₂": {"cell": "1.33 nm², 126 atoms before the gas, 1×1 k-points and 540 eV", "doubts": ["Some of these results are doubtful; see the notes after them."], "whole_molecule": {"held_by": "1 bond between its O and the face's Zr and 1 hydrogen bond between its H and the face's O", "shortest_distances_Å": {"its O to the face's Zr": 2.24, "its H to the face's O": 1.48}, "its_most_stretched_bond": "O–H, by 9%", "bader_charge_of_the_bound_molecule_e": 0.0, "binding_energy_eV": {"r²SCAN+rVV10": -1.38, "rev-vdW-DF2": -1.24, "optB88-vdW": -1.33, "HSE06-D3(BJ)": -1.44, "ωB97M-V": -1.35, "spread": "0.20 eV (14%)"}, "vibrations": "calculated", "desorption": {"log10_prefactor_per_second_at_400_C": 16.9, "log10_rate_constant_per_second": {"r²SCAN+rVV10": [4.5, 7.3, 9.0], "rev-vdW-DF2": [5.9, 8.4, 9.9], "optB88-vdW": [5.0, 7.7, 9.3], "HSE06-D3(BJ)": [4.0, 6.9, 8.7], "ωB97M-V": [4.8, 7.6, 9.2], "spread": [1.9, 1.5, 1.2]}}}, "fastest_reaction_by_r²SCAN+rVV10_at_400_C": {"equation": "OH* + EtOH → OEt* + H₂O", "doubts": ["Some of these results are doubtful; see the notes after them."], "sort": "condensation of its O–H with the face's O–H group", "reaction_energy_with_the_by_product_in_the_gas_eV": {"r²SCAN+rVV10": -0.1, "rev-vdW-DF2": -0.11, "optB88-vdW": -0.17, "HSE06-D3(BJ)": -0.19, "ωB97M-V": -0.09, "spread": "0.10 eV (100%)"}, "desorption_barrier_of_the_by_product_eV": {"r²SCAN+rVV10": 1.33, "rev-vdW-DF2": 1.18, "optB88-vdW": 1.22, "HSE06-D3(BJ)": 1.27, "ωB97M-V": 1.3, "spread": "0.15 eV (11%)"}, "vibrations": "calculated", "notes_on_the_results": {"doubts": ["No barrier was found on the path to its product, so its rate is an upper limit."]}}, "other_reactions": [{"equation": "EtOH → OEt* + H*, by O–H scission", "doubts": ["Some of these results are doubtful; see the notes after them."], "r²SCAN+rVV10": {"reaction_energy_eV": -1.0}, "notes_on_the_results": {"doubts": ["At 400 °C its product mostly falls back.", "Another proposed path, which might be lower, came to nothing in DFT."]}}], "notes_on_the_results": {"doubts": ["The face has rearranged under the bound molecule, in that 1 of its Zr–O bonds parted. The binding includes that, and no barrier to it was searched for."]}}}, "inhibitor_layers": {"Mo(110)": {"form": "a layer of C₂H₅O from EtOH, held by O–Mo bonds (EtOH → C₂H₅O* + ½ H₂)", "molecules_in_the_cell": 9, "molecules_per_nm2": 5.9, "height_Å": 4.6, "bonds_to_the_face": {"O–Mo": {"for_each_molecule": 2.9, "mean_Å": 2.21}}, "share_of_the_face_hidden_from_above": 0.95, "widest_opening_from_above_Å": 1.1, "widest_opening_with_one_missing_Å": 2.2, "energy_of_adding_the_first_eV": {"r²SCAN+rVV10": -2.02, "rev-vdW-DF2": -1.87, "optB88-vdW": -1.95, "spread": "0.15 eV (7%)"}, "loss_by_heat": {"equation": "C₂H₅O* → C₂H₅* + O*", "doubts": ["Some of these results are doubtful; see the notes after them."], "reaction_energy_eV": {"r²SCAN+rVV10": -0.83, "rev-vdW-DF2": -0.69, "optB88-vdW": -0.66, "spread": "0.17 eV (20%)"}, "vibrations": "calculated and estimated", "log10_rate_of_crossing_its_top_per_molecule_per_second": {"r²SCAN+rVV10": [4.6, 6.6, 7.9], "rev-vdW-DF2": [5.2, 7.1, 8.3], "optB88-vdW": [5.3, 7.2, 8.3], "spread": [0.7, 0.6, 0.4]}, "notes_on_the_results": {"doubts": ["In C₂H₅O* → C₂H₅* + O* nothing was followed to the gas. Its products were reached by no joined path, and may still lie far above their lowest places. So the molecule may decompose nearly as fast as it crosses that top.", "Its reaction energy is that of a lower form of the product, to which no way was calculated.", "The layer is crowded, in that its weakest molecule gains 1.0 eV less than a lone one in r²SCAN+rVV10. Any one molecule's loss can relieve that, so a fast loss may only thin the layer."]}}}, "ZrO₂": {"form": "a layer of C₂H₅O from EtOH, held by O–Zr bonds, in place of some of the face's OH (EtOH + OH* → C₂H₅O* + H₂O)", "molecules_in_the_cell": 6, "molecules_per_nm2": 4.5, "height_Å": 3.0, "bonds_to_the_face": {"O–Zr": {"for_each_molecule": 1.8, "mean_Å": 2.23}}, "share_of_the_face_hidden_from_above": 0.75, "widest_opening_from_above_Å": 2.5, "widest_opening_with_one_missing_Å": 3.4, "energy_of_adding_the_first_eV": {"r²SCAN+rVV10": -0.2, "rev-vdW-DF2": -0.17, "optB88-vdW": -0.24, "HSE06-D3(BJ)": -0.24, "ωB97M-V": -0.22, "spread": "0.07 eV (35%)"}, "loss_by_heat": {"equation": "C₂H₅O* → C₂H₄ + O* + H*", "reaction_energy_with_the_by_product_in_the_gas_eV": {"r²SCAN+rVV10": 1.34, "rev-vdW-DF2": 1.24, "optB88-vdW": 1.33, "HSE06-D3(BJ)": 1.36, "ωB97M-V": 1.32, "spread": "0.12 eV (9%)"}, "vibrations": "calculated", "log10_rate_per_molecule_per_second": {"r²SCAN+rVV10": [-3.0, 0.5, 2.8], "rev-vdW-DF2": [-3.0, 0.5, 2.8], "optB88-vdW": [-3.2, 0.4, 2.7], "HSE06-D3(BJ)": [-3.1, 0.5, 2.8], "ωB97M-V": [-3.8, -0.1, 2.3], "spread": [0.8, 0.6, 0.5]}}, "loss_by_H₂": {"equation": "C₂H₅O* + H₂ → EtOH + H*", "reaction_energy_with_the_by_product_in_the_gas_eV": {"r²SCAN+rVV10": 2.04, "rev-vdW-DF2": 1.92, "optB88-vdW": 2.1, "HSE06-D3(BJ)": 1.9, "ωB97M-V": 2.07, "spread": "0.20 eV (10%)"}, "vibrations": "calculated", "log10_rate_per_molecule_per_second": {"r²SCAN+rVV10": [-11.9, -7.5, -4.8], "rev-vdW-DF2": [-10.7, -6.7, -4.5], "optB88-vdW": [-12.5, -7.9, -5.2], "HSE06-D3(BJ)": [-10.5, -6.5, -4.2], "ωB97M-V": [-12.1, -7.8, -5.4], "spread": [2.0, 1.4, 1.2]}}}}, "precursor_on_a_full_layer": {"Mo(110)": {"note": "These take the layer as given, though r²SCAN+rVV10 doesn't show it to stay at 250 or 400 or 550 °C.", "cell": "1.54 nm², with 160 atoms in the slab and its layer, 2×2 k-points and a cutoff of 540 eV", "doubts": ["Some of these results are doubtful; see the notes after them."], "not_searched": ["No further reaction was searched, since in the learned potential the precursor reacts freely with the face itself."], "whole_molecule": {"held_by": "the charge that it has traded with the surface, with no bond or hydrogen bond, going by distances", "shortest_distances_Å": {"its Mo to an inhibitor's H": 2.81}, "height_of_its_Mo_above_the_undisturbed_layer's_highest_heavy_atom_Å": 2.4, "bader_charge_of_the_bound_molecule_e": -0.9, "binding_energy_eV": {"r²SCAN+rVV10": -2.65, "rev-vdW-DF2": -2.12, "optB88-vdW": -2.4, "spread": "0.53 eV (20%)"}, "vibrations": "estimated", "desorption": {"log10_prefactor_per_second_at_400_C": 16.8, "log10_rate_constant_per_second": {"r²SCAN+rVV10": [-7.3, -1.9, 1.5], "rev-vdW-DF2": [-2.2, 2.1, 4.8], "optB88-vdW": [-4.9, 0.0, 3.0], "spread": [5.1, 4.0, 3.3]}}}, "fastest_reaction_by_r²SCAN+rVV10_at_400_C": {"equation": "MoCl₅ → MoCl₄* + Cl*", "doubts": ["Some of these results are doubtful; see the notes after them."], "sort": "scission of its Mo–Cl bond", "vibrations": "from the clean face and estimated", "notes_on_the_results": {"doubts": ["No barrier was found on the path to its product, so its rate is an upper limit.", "That nothing hinders its way from the gas is the learned potential's finding alone.", "The search moved inhibitors by up to 1.7 Å across the face, and the energies include that. No barrier to those moves was calculated, so the layer may block more than this shows.", "Other bonds changed too, or an inhibitor was pushed up, and the energies include that."]}}, "notes_on_the_results": {"doubts": ["The bound precursor is partly or wholly an ion, with no bond to the face or the layer. Such ions repel, so this binding holds only for about one to a cell, and doesn't show that they would fill the sites. No hybrid checked that transfer of charge, which semilocal functionals tend to overstate."]}}, "ZrO₂": {"note": "These take the layer as given, though r²SCAN+rVV10 doesn't show it to stay at 400 or 550 °C.", "cell": "1.33 nm², with 162 atoms in the slab and its layer, 1×1 k-points and a cutoff of 540 eV", "not_searched": ["The layer leaves no site for exchange of its Cl with the face's O–H."], "whole_molecule": {"held_by": "no bond or hydrogen bond, going by distances", "shortest_distances_Å": {"its Cl to an inhibitor's H": 2.6}, "height_of_its_Mo_above_the_undisturbed_layer's_highest_heavy_atom_Å": 1.6, "bader_charge_of_the_bound_molecule_e": -0.07, "binding_energy_eV": {"r²SCAN+rVV10": -0.64, "rev-vdW-DF2": -0.54, "optB88-vdW": -0.77, "HSE06-D3(BJ)": -0.8, "spread": "0.26 eV (41%)"}, "vibrations": "estimated", "desorption": {"log10_prefactor_per_second_at_400_C": 16.5, "log10_rate_constant_per_second": {"r²SCAN+rVV10": [11.7, 12.8, "at once"], "rev-vdW-DF2": [12.7, "at once", "at once"], "optB88-vdW": [10.4, 11.8, 12.7], "HSE06-D3(BJ)": [10.2, 11.6, 12.5], "spread": [2.5, null, null]}}}, "other_reactions": [{"equation": "MoCl₅ → MoCl₄* + Cl*", "doubts": ["Some of these results are doubtful; see the notes after them."], "notes_on_the_results": {"doubts": ["Its top is a constrained structure, and no saddle.", "At 400 °C its product mostly falls back.", "No top was located before its product, and none is given. A constrained structure beyond that product stands in for one in its rates, which would be about the same without it.", "Other bonds changed too, or an inhibitor was pushed up, and the energies include that."]}}]}}, "precursor_on_a_layer_with_one_molecule_missing": {"Mo(110)": {"note": "These take the layer as given, though r²SCAN+rVV10 doesn't show it to stay at 250 or 400 or 550 °C.", "cell": "1.54 nm², with 152 atoms in the slab and its layer, 2×2 k-points and a cutoff of 540 eV", "doubts": ["Some of these results are doubtful; see the notes after them."], "whole_molecule": {"held_by": "bonding of its Mo to the face's Mo and bonding of its Cl to the face's Mo", "shortest_distances_Å": {"its Mo to the face's Mo": 2.56}, "height_of_its_Mo_above_the_undisturbed_layer's_highest_heavy_atom_Å": -1.9, "bader_charge_of_the_bound_molecule_e": -2.31, "binding_energy_eV": {"r²SCAN+rVV10": -5.56, "rev-vdW-DF2": -4.86, "optB88-vdW": -4.8, "spread": "0.76 eV (14%)"}, "vibrations": "estimated", "desorption": {"log10_prefactor_per_second_at_400_C": 18.1, "log10_rate_constant_per_second": {"r²SCAN+rVV10": [-34.2, -22.5, -15.1], "rev-vdW-DF2": [-27.4, -17.3, -10.9], "optB88-vdW": [-26.9, -16.9, -10.5], "spread": [7.3, 5.6, 4.6]}}}, "reactions": "No further reaction was searched, since in the learned potential the precursor reacts freely with the face itself. The products of scission of its Mo–Cl bond didn't keep their bonds as DFT relaxed them.", "notes_on_the_results": {"doubts": ["The search met a form of the layer that lies 0.16 eV below the one that it was given, and its energies count from that.", "The search moved inhibitors by up to 2.3 Å across the face, and the energies include that. No barrier to those moves was calculated, so the layer may block more than this shows."]}}}, "comparison": {"about": "These are calculated steps on ideal slabs, and no forecast of whether or where a film grows, even where the methods agree. A rule that we built on such steps called 22 of 50 published cases of selective deposition rightly (44%), where always saying “no selectivity” gets 25. What follows comes from the same states as the rates above. The precursor's uptake is how often an empty site gains it for at least a second. Where the bound molecule stays that long, every collision is assumed to count, less any that a calculated saddle before that state turns back. Otherwise it's the collisions times the chance of its likeliest reaction that leaves its central atom there. It has a range where a product can fall back or carry that atom off, or where the whole molecule, if it ignored its neighbours, would fill most sites but leaves within a second, as the further step that uses that state up takes a second or no time. Where r²SCAN+rVV10 has a by-product leave within that second, its calculated exit is the further step, and gives no range. By our own criterion the inhibitor stays where a lone molecule takes the layer's form within 100 s at 100 Pa, and then can't return to the gas within a second. A form that loses an H to a metal, or an acidic one to a bare metallic nitride's N or a metal's adsorbed O (whose hop to the metal is assumed), stays instead unless it's over 0.2 eV uphill in free energy, with that H adsorbed or gone as H₂ at 0.1 Pa, and always where we lack the H's energy. The layer is then taken to be complete, unless heat removes one of its molecules, or takes one over the top of a scission on a metal (other than a β hydrogen's), within a second, which may only thin it, and the precursor then has no rate. Nor has it where a form that wouldn't last crosses such a top, or loses one of two fragments other than H, sooner than it returns to the gas. Otherwise, where no form stays the surface is taken to be clean, though a few molecules may still break there, and where only another form does, whose layer wasn't calculated, the precursor has no rate. A layer is full by our own cut-off on what a further molecule gains, and a missing molecule's site is as it was before the inhibitor came. Further bonds, cross-links and reactions of a molecule's leftover ligands are left out, and only a few sorts of loss were searched. A form that has given off a by-product is assumed not to return, though on a hydroxylated oxide it might, by taking a neighbouring OH's proton.", "the_inhibitor's_fate": {"Mo(110)": {"r²SCAN+rVV10": ["thins or decomposes", "thins or decomposes", "thins or decomposes"], "rev-vdW-DF2": ["thins or decomposes", "thins or decomposes", "thins or decomposes"], "optB88-vdW": ["thins or decomposes", "thins or decomposes", "thins or decomposes"]}, "ZrO₂": {"r²SCAN+rVV10": ["stays", "thins or decomposes", "thins or decomposes"], "rev-vdW-DF2": ["stays", "thins or decomposes", "thins or decomposes"], "optB88-vdW": ["stays", "thins or decomposes", "thins or decomposes"], "HSE06-D3(BJ)": ["stays", "thins or decomposes", "thins or decomposes"], "ωB97M-V": ["stays", "stays", "thins or decomposes"]}}, "log10_of_the_precursor's_uptake_on_Mo(110)_over_that_on_ZrO₂": {"without the inhibitor": {"r²SCAN+rVV10": [0.0, 0.0, 0.0], "rev-vdW-DF2": [0.0, 0.0, 0.0], "optB88-vdW": [0.0, 0.0, 0.0], "spread": [0.0, 0.0, 0.0]}}, "at_400_C": {"the inhibitor": "By r²SCAN+rVV10, on Mo(110) the inhibitor thins or decomposes, and on ZrO₂ it thins or decomposes. On Mo(110) heat breaks up a better-held molecule of the layer in very roughly 10^-7 s (C₂H₅O* → C₂H₅* + O*, -0.8 eV), though its fragments may rejoin. What that leaves can differ from the calculated gap. On ZrO₂ heat removes a better-held molecule of the layer in about 10^-1 s (C₂H₅O* → C₂H₄ + O* + H*, +1.3 eV). What that leaves can differ from the calculated gap. By ωB97M-V, on ZrO₂ it stays.", "without the inhibitor": "By r²SCAN+rVV10, on Mo(110) the precursor binds by 6.8 eV and stays, and is assumed to be taken up at every collision, which is an upper limit, as any barrier on its way in is left out. On ZrO₂ the precursor binds by 3.3 eV and stays, and is assumed to be taken up at every collision, which is an upper limit, as any barrier on its way in is left out. On ZrO₂ the face has to rearrange to reach its bound state. Its calculated uptake is within tenfold on the two by all 3 methods. It's over 1 s⁻¹ on both by all 3 methods."}}, "run_times": {"about": "Measured hours of all the calculations that this pair draws on, most of which other records share. A card is a GPU.", "programs": ["dft", "dft", "PET-MAD-S 1.6.0", "simple-dftd3 1.7"], "r²SCAN+rVV10": {"core_hours": 1581.87}, "rev-vdW-DF2": {"core_hours": 155.72}, "optB88-vdW": {"core_hours": 157.26}, "HSE06-D3(BJ)": {"core_hours": 226.06, "card_hours": 0.07}, "ωB97M-V": {"core_hours": 241.39, "card_hours": 0.12}, "searches, and other runs": {"core_hours": 713.43, "card_hours": 0.33}}}